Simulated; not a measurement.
{"formula": "La3Mg3Ir2In", "space_group": "P-62m", "property": "orbital make-up of the electronic states", "method": {"name": "r²SCAN, with Löwdin's projections of the states", "program": "our DFT code", "known_error": "In our tests on 61 crystals, our DFT code and VASP agreed within 0.05 eV on a centre and 1 point on a share nine times in ten, but another choice of orbitals often changes a share by 10 to 60% of itself, and typically moves a centre by 0.1 eV, or by 0.3 for an early metal's d and 0.7 for a metal's p."}, "notes": ["Our DFT code projects the states on free atoms' orbitals, made orthogonal by Löwdin's method, and our own script averages over energy, so counts and shares are approximate.", "A shell's centre is the mean energy of the middle 80% of its filled states, over all its element's atoms, and its marks are the means around their 10% and 90% points. Its count includes its share of the bonds, so a formally empty shell has one too.", "Energies are from the Fermi level, and states are counted down to −12 eV, or −17 for La 5d, In 5s and In 5p. A shell may have gaps between its marks, so its centre is a mean and needn't be a level. Weight in a distant band can pull a mark far out, and the centre too.", "Densities of states are of both spins, and are converged to about 5%, except beside narrow peaks and in dips. Those at the Fermi level are averaged over about 0.1 eV, so beside a steep edge they take in its tail.", "The rest of the states lies in shells that aren't named, such as most elements' outer s, or in no orbital, as between the atoms. Most metals' empty p shells aren't projected on, so their neighbours' counts and shares take in part of that weight.", "The d shell of La is wide enough to take in part of the neighbours' states, so its weight in the filled states and at the Fermi level can be too high.", "The f shell of La is empty in the free atom, so its count is mixed in from other states, and its weight in the filled states and at the Fermi level depends much on the projection.", "These states are calculated without spin–orbit coupling, which would split In 5p and Ir 5d."], "structure": {"cell": {"a": 7.569, "c": 4.365}, "sites": [["La", "3f", 0.4329, 0, 0], ["Mg", "3g", 0.7478, 0, 0.5], ["Ir", "2d", "1/3", "2/3", 0.5], ["In", "1a", 0, 0, 0]], "relaxed_in": "r²SCAN", "starting_structure": "a calculated one from the Open Quantum Materials Database"}, "values": {"filled_shells": {"La 5d": {"electrons_per_atom": 2.4, "centre_eV": -2.19, "lower_mark_eV": -4.1, "upper_mark_eV": -0.3}, "La 4f": {"electrons_per_atom": 0.2, "centre_eV": -1.57, "lower_mark_eV": -2.8, "upper_mark_eV": -0.2}, "Ir 5d": {"electrons_per_atom": 8.2, "centre_eV": -2.19, "lower_mark_eV": -3.0, "upper_mark_eV": -1.4}, "In 5s": {"electrons_per_atom": 1.4, "centre_eV": -5.92, "lower_mark_eV": -7.1, "upper_mark_eV": -2.7}, "In 5p": {"electrons_per_atom": 3.3, "centre_eV": -1.88, "lower_mark_eV": -4.3, "upper_mark_eV": -0.3}}, "states_at_the_fermi_level_per_eV_per_atom": 0.67, "mean_states_per_eV_per_atom_in_ranges_from_the_fermi_level": {"−1.5 to 0 eV": 0.51, "−0.3 to 0 eV": 0.71, "0 to 0.3 eV": 0.53, "0 to 1.5 eV": 0.63}, "shares_at_the_fermi_level_percent": {"La 5d": 46, "In 5p": 16, "Ir 5d": 11, "La 4f": 5, "the rest": 23}, "states_at_the_fermi_level_per_eV_per_atom_of_its_element": {"La 5d": 0.93, "La 4f": 0.095, "Ir 5d": 0.32, "In 5s": 0.013, "In 5p": 0.95}}, "ground_state": {"method": "r²SCAN", "program": "our DFT code", "energy_above_hull_meV_per_atom": 65, "magnetic_order": "none"}, "notes_on_the_results": {"notes": ["Within 1.5 eV of the Fermi level the density of states, per eV and atom and averaged over about 0.1 eV, is highest (0.94) at the lower end of that range. Within 1.5 eV of the Fermi level it is lowest (0.23) at −0.90 eV."]}, "run_times": {"this_property": ["Our DFT code, r²SCAN single point with density of states (9 atoms, 288 k-points, 1,500-point k-mesh for the density of states): 26 s on 16 vCPUs (AMD EPYC)."]}}